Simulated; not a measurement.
{"material": "AlN with Sc on 33.3% of the cation sites, as a (0001) film at +1% biaxial strain", "series": ["AlN with n Sc on cation sites, in a cell of 48 formula units, as a film at +1% strain: the number n changes", "AlN with 16 Sc on cation sites, in a cell of 48 formula units, as a film: the strain changes", "AlN with 16 X on cation sites, in a cell of 48 formula units, as a film at +1% strain: the element X changes"], "method": "Plane-wave PAW DFT in our DFT code, with static nuclei, in a neutral periodic cell of 48 formula units, Al32Sc16N48. Structures were searched with the learned potential PET-MAD, which also proposed the steps, and relaxed on r²SCAN+rVV10's forces at the k-point (¼, ¼, ¼). Values in r²SCAN, PBEsol and LDA are each relaxed again in that functional, on its own lattice, and HSE06's are single points on the r²SCAN+rVV10 structures. Energies, gaps and charges are taken on four k-points that include Γ, after a search for lower electronic states, which also tries spin in the main method, and in the others if the gap is narrow. A gap is between the last filled and the first empty level there, a defect's included. The smooth cutoff is centred at 570 eV, or 510 eV in HSE06. The film is a bulk cell with no surfaces, whose plane is held at this strain from the same composition's stress-free wurtzite phase (positive is tensile). Its height is free. The cations are in one fixed quasi-random arrangement. Coordinations are Hoppe's effective ones, with their weighted bond lengths. The layered structure is the wurtzite's own cell, relaxed with each column's mean buckling held at zero, so it needn't be a minimum. Two cells' levels are lined up by the mean electrostatic potential at their N atoms. There is no vibrational, surface or interface energy.", "known_errors": ["The checks against measurements give mean differences, for r²SCAN+rVV10 unless another method is named. Our marks were set beforehand. A value's is in brackets, and changes between compositions or stresses have to be within 50% of their size, with 80% going the right way.", "The lattice constant a, against AlScN and GaScN films: 0.8% off on 13 values (mark 1%); the changes are 31% off; 9 of 9 go the right way. This met our marks.", "The ratio c/a, against AlScN, AlBN, GaScN and ZnMgO films: 0.9% off on 20 values (mark 1.5%); the changes are 33% off; 12 of 12 go the right way. This met our marks.", "The HSE06 gap, against AlScN, AlBN, AlYN and ZnMgO films: 12% off on 13 values (mark 10%); the changes are 39% off; 7 of 8 go the right way. This missed our marks.", "The dopant's share past which rock salt is lower than wurtzite, against where it first appears in films: 33% off on 4 values (mark 25%). This missed our marks. It's 49% against 35 to 40% in AlScN, 37% against 58% in ZnMgO, and 19% against 30% in AlCrN.", "Other dopants weren't checked, nor the effects of vacancies or strain.", "VASP's r²SCAN+rVV10 differs by 1% on 7 energies (of 339 meV per formula unit on average).", "In undoped crystals, on 33 energies (of 350 meV per formula unit on average), the differences from the RPA are 3% for r²SCAN+rVV10, 5% for r²SCAN, 9% for PBEsol, 6% for LDA and 4% for HSE06.", "A doped cell's stress-free phases are searched twice, the second time harder. So a lower form may remain.", "Another quasi-random arrangement of the dopants changed 36 energies between phases by 5% on average, and 27 meV per formula unit at most."], "energy_over_the_wurtzite_phase_meV_per_formula_unit": {"layered hexagonal (held flat)": {"r²SCAN+rVV10": 166.8, "r²SCAN": 178.9, "PBEsol": 126.7, "LDA": 117.0, "HSE06": 166.0, "methods_agree_on_the_sign": "yes"}}, "lowest_of_these": {"r²SCAN+rVV10": "wurtzite", "r²SCAN": "wurtzite", "PBEsol": "wurtzite", "LDA": "wurtzite", "HSE06": "wurtzite"}, "changes": {"from": "AlN with Sc on 33.3% of the cation sites, as a (0001) film at 0% biaxial strain", "the layered hexagonal (held flat) phase's energy over the wurtzite phase's, in meV per formula unit": {"r²SCAN+rVV10": -62.0, "r²SCAN": -62.0, "PBEsol": -58.7, "LDA": -59.7, "HSE06": -61.4, "methods_agree_on_the_sign": "yes"}, "the wurtzite phase's gap, in eV": {"r²SCAN+rVV10": -0.25, "r²SCAN": -0.24, "PBEsol": -0.26, "LDA": -0.3, "HSE06": -0.26, "methods_agree_on_the_sign": "yes"}, "the wurtzite phase's last filled and first empty levels, in eV": {"HSE06": [0.18, -0.08]}}, "phases": {"wurtzite": {"search": "PET-MAD relaxed 17 starts, of which 17 kept this phase, and r²SCAN+rVV10 refined 1.", "r²SCAN+rVV10": {"a_A": 3.294, "c_A": 4.929, "c_over_a": 1.496, "mean_u": 0.4012, "least_and_most_buckling_of_a_column_A": [0.3, 0.58], "volume_per_cation_site_A3": 23.16, "by_element": {"Al": {"coordination": 4.0, "bond_A": 1.913, "bader_charge_e": 2.49}, "Sc": {"coordination": 4.0, "bond_A": 2.084, "bader_charge_e": 1.89}, "N": {"coordination": 3.8, "bond_A": 1.953, "bader_charge_e": -2.29}}, "mean_stress_in_the_plane_GPa": 2.8}, "r²SCAN": {"a_A": 3.296, "c_A": 4.95}, "PBEsol": {"a_A": 3.301, "c_A": 4.9}, "LDA": {"a_A": 3.278, "c_A": 4.839}, "gap_eV": {"r²SCAN+rVV10": 3.45, "r²SCAN": 3.51, "PBEsol": 2.93, "LDA": 2.84, "HSE06": 4.32}}, "layered hexagonal (held flat)": {"r²SCAN+rVV10": {"a_A": 3.294, "c_A": 4.437, "c_over_a": 1.347, "mean_u": 0.5, "least_and_most_buckling_of_a_column_A": [0.0, 0.0], "volume_per_cation_site_A3": 20.85, "by_element": {"Al": {"coordination": 3.8, "bond_A": 1.888, "bader_charge_e": 2.52}, "Sc": {"coordination": 4.5, "bond_A": 2.059, "bader_charge_e": 1.86}, "N": {"coordination": 3.9, "bond_A": 1.935, "bader_charge_e": -2.3}}, "mean_stress_in_the_plane_GPa": -19.5}, "r²SCAN": {"a_A": 3.296, "c_A": 4.453}, "PBEsol": {"a_A": 3.301, "c_A": 4.416}, "LDA": {"a_A": 3.278, "c_A": 4.366}, "gap_eV": {"r²SCAN+rVV10": 1.72, "r²SCAN": 1.75, "PBEsol": 1.31, "LDA": 1.24, "HSE06": 2.5}, "last_filled_and_first_empty_levels'_shifts_from_the_wurtzite_phase_eV": {"HSE06": [1.28, -0.53]}}}, "r²SCAN+rVV10_structure_of_the_wurtzite_phase": {"cell_A": [[9.882, 0.0, 0.0], [0.0, 11.411, 0.0], [0.0, 0.0, 9.858]], "fractional_positions": {"Al": "0.9988 0.0104 0.0025; 0.1657 0.2436 0.0020; 0.9975 0.1605 0.2533; 0.9935 0.0072 0.5050; 0.1525 0.2537 0.5028; 0.9945 0.1701 0.7535; 0.1627 0.4129 0.7553; 0.9927 0.6716 0.2592; 0.1568 0.9247 0.2568; 0.9907 0.4955 0.5105; 0.9950 0.6689 0.7455; 0.1592 0.9214 0.7512; 0.3325 0.1684 0.2626; 0.5070 0.4073 0.2613; 0.5108 0.2474 0.5013; 0.3399 0.4953 0.0086; 0.5026 0.7467 0.9994; 0.5104 0.9194 0.2591; 0.5140 0.7502 0.5062; 0.5055 0.9117 0.7471; 0.8331 0.2460 0.0013; 0.6703 0.1607 0.2584; 0.6742 0.9982 0.5060; 0.8328 0.2488 0.5049; 0.6749 0.1644 0.7488; 0.8306 0.4128 0.7529; 0.6596 0.4970 0.9997; 0.8370 0.9208 0.2587; 0.6771 0.5017 0.5061; 0.8294 0.7510 0.5073; 0.6729 0.6675 0.7539; 0.8395 0.9219 0.7477", "Sc": "0.1593 0.4111 0.2371; 0.9962 0.4983 0.9822; 0.1607 0.7556 0.9993; 0.1579 0.7544 0.4911; 0.3339 0.9987 0.0018; 0.5015 0.2527 0.9988; 0.3365 0.9976 0.4854; 0.3287 0.1651 0.7330; 0.5048 0.4179 0.7367; 0.3383 0.6720 0.2411; 0.3303 0.4944 0.4851; 0.3334 0.6681 0.7452; 0.6702 0.9997 0.9935; 0.8310 0.4122 0.2452; 0.8335 0.7568 0.9913; 0.6702 0.6676 0.2445", "N": "0.9968 0.0023 0.1966; 0.1649 0.2305 0.1959; 0.9937 0.1676 0.4464; 0.1436 0.4122 0.4472; 0.9993 0.0078 0.6960; 0.1465 0.2565 0.6945; 0.9989 0.1724 0.9466; 0.1806 0.4076 0.9565; 0.9942 0.5171 0.1913; 0.1532 0.7602 0.2189; 0.9812 0.6569 0.4543; 0.1481 0.9299 0.4459; 0.9973 0.4986 0.7111; 0.1526 0.7584 0.7066; 0.9983 0.6685 0.9340; 0.1535 0.9297 0.9443; 0.3367 0.0006 0.2261; 0.5023 0.2433 0.2151; 0.3305 0.1842 0.4603; 0.5202 0.4106 0.4577; 0.3339 0.9831 0.7006; 0.5159 0.2406 0.6943; 0.3249 0.1699 0.9440; 0.4981 0.4262 0.9463; 0.3468 0.4882 0.2107; 0.5057 0.7672 0.1899; 0.3477 0.6763 0.4578; 0.5218 0.9097 0.4503; 0.3171 0.4928 0.6947; 0.5177 0.7511 0.6973; 0.3399 0.6592 0.9684; 0.5011 0.9021 0.9377; 0.6709 0.0003 0.2074; 0.8336 0.2339 0.1943; 0.6720 0.1619 0.4517; 0.8323 0.4125 0.4582; 0.6710 0.9994 0.7013; 0.8334 0.2497 0.6972; 0.6770 0.1713 0.9392; 0.8160 0.4070 0.9486; 0.6536 0.4910 0.1921; 0.8443 0.7627 0.2028; 0.6714 0.6647 0.4555; 0.8363 0.9170 0.4541; 0.6844 0.5089 0.6972; 0.8330 0.7551 0.7037; 0.6585 0.6586 0.9499; 0.8490 0.9293 0.9373"}}, "run_times": ["one phase's search with PET-MAD, and its r²SCAN+rVV10 relaxations in our DFT code (96 atoms): 167 s on 4 vCPUs (AMD EPYC).", "one phase's search with PET-MAD, and its r²SCAN+rVV10 relaxations in our DFT code (96 atoms): 138 s on 8 vCPUs (AMD EPYC).", "one phase's r²SCAN+rVV10 relaxations in our DFT code as a clamped film, with starts and steps from PET-MAD (96 atoms): 249 s on 4 vCPUs (AMD EPYC).", "one route's r²SCAN+rVV10 relaxations and elastic bands in our DFT code, with starts and steps from PET-MAD (96 atoms): 608 s on 8 vCPUs (AMD EPYC).", "r²SCAN+rVV10 single points in our DFT code, with a search for lower electronic states and Bader charges (96 atoms): 197 s on 16 vCPUs (AMD EPYC).", "the phases, bands and saddle relaxed again in r²SCAN, in our DFT code, with steps from PET-MAD (96 atoms): 468 s on 8 vCPUs (AMD EPYC).", "r²SCAN single points in our DFT code, with a search for lower electronic states (96 atoms): 124 s on 16 vCPUs (AMD EPYC).", "the phases, bands and saddle relaxed again in PBEsol, in our DFT code, with steps from PET-MAD (96 atoms): 310 s on 8 vCPUs (AMD EPYC).", "PBEsol single points in our DFT code, with a search for lower electronic states (96 atoms): 32 s on 16 vCPUs (AMD EPYC).", "the phases, bands and saddle relaxed again in LDA, in our DFT code, with steps from PET-MAD (96 atoms): 281 s on 8 vCPUs (AMD EPYC).", "LDA single points in our DFT code, with a search for lower electronic states (96 atoms): 29 s on 16 vCPUs (AMD EPYC).", "HSE06 single points in our DFT code, with a search for lower electronic states (96 atoms): 38 s on one H100."]}